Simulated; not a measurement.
{"material": "amorphous SiO₂/largely crystalline HfO₂ with an oxide layer of 75% Lu and 25% Ca", "family": "dipole layers between amorphous silica and largely crystalline hafnia", "design": {"dopant": "Ca", "codopant": "Lu", "share": 75}, "added_cations_1e14_per_cm2": {"Ca": 1.81, "Lu": 5.44}, "method": "Learned potentials made this structure. NEP89 quenched the two films, and PET-MAD relaxed them, and then, with every mass set to 25 u, melted the middle of the stack at 5000 K, held it at 3200 K for 4.5 ps, cooled it to 1400 K in 9 ps and then to 100 K, and relaxed it. r²SCAN at 500 eV (PAW, Γ point, dipole correction) then relaxed it for up to 12 steps, towards 0.12 eV/Å. Atoms tagged 0 stayed where the potentials put them, and those tagged 2 moved as one body. The undoped stacks' and crystalline oxides' values were calculated beforehand in the DFT code, with the same PAW files. A threshold shift is the vacuum step of a blank, which is the same stack with a layer of HfO₂, less this stack's.", "check_against_measurements": "This method missed its check: for six elements, differences between mean shifts were 0.32 V off, where 0.25 was allowed and predicting no change gives 0.44. That supports a large change's direction, and not its size. The other quantities are unchecked. No measured shift was compared for Ca. No measured shift was compared for Lu.", "limits": "There is no silicon channel, gate metal or fixed charge, and the layer was put at the interface by hand. The potentials have no explicit long-range electrostatics. PET-MAD's energies favour large dipoles more than r²SCAN's do, so it probably exaggerates differences between layers. The slab's free faces can set its gap. The melt's height is fixed by an assumed volume for each oxide, which the added thickness mostly repeats.", "note": "This is one small glass. Its step scatters from glass to glass by 0.6 to 1.2 V, depending on the layer, so only the mean of many is a prediction. A state's shares are as the DFT code divides it among the atoms, and another division would give other shares.", "zero_of_the_shifts": "The blank only adds HfO₂ to HfO₂, which should shift nothing, yet its vacuum step lies 0.26 ± 0.05 V from that of the stack with no layer, for an unknown cause. So the zero of these shifts is unsure by about that much, and those from the blank were mostly more negative than the measured ones.", "threshold_shift_of_all_cells_V": {"mean": -0.442, "standard_error": 0.078, "cells": 128, "mean_from_the_stack_with_no_layer": -0.178}, "r2SCAN": {"vacuum_step_hafnia_less_silica_eV": -1.088, "slab_gap_eV": 4.13, "highest_filled_state_shares": {"O": 0.93, "Si": 0.02, "Hf": 0.0, "Ca": 0.02, "Lu": 0.03}, "lowest_empty_state_shares": {"O": 0.41, "Si": 0.0, "Hf": 0.59, "Ca": 0.0, "Lu": 0.0}, "threshold_shift_V": -0.335, "largest_force_left_eV_per_angstrom": 0.112, "dopants": {"Ca": {"effective_coordination_number": 3.43, "oxygen_bond_angstrom": 2.282, "share_of_its_oxygens_on_Si": 0.75, "share_of_its_oxygens_on_Hf": 0.25}, "Lu": {"effective_coordination_number": 5.54, "oxygen_bond_angstrom": 2.232, "share_of_its_oxygens_on_Si": 0.5, "share_of_its_oxygens_on_Hf": 0.64}}, "Si_O_Si_bridges": 40, "oxygens_on_one_Si": 16, "O_O_bonds": 0}, "structure_from_the_learned_potentials": {"cell_angstrom": [10.5, 10.5, 29.0], "elements": "O O Si O O O O O O Si Si O Si Si Si O O O Si O O O Si O O O Si Si O O Si O O O Si O Si O O Si O O O O O Si O Si O Si Si O O Si Si Si O O O O O Si O O O O Si Si O O O O Hf Hf O Hf O O Hf O Hf O O Hf Hf O Hf O Hf O O O O O O Hf O O O O O Hf O Hf O O Hf Hf O O Hf O O O O O O O O O Hf O O O O Hf O O Hf Hf Hf O O Hf O Hf Hf O O O O O Hf O Ca O O O Lu Lu O O Lu O Lu O Lu O O O Lu O Ca", "tags": "1000010001111101010001000001111010010001110111011001110010010001001010101112121211112221212222111111221111212121222121221211221211112222222211221111111111111111111", "positions_angstrom": [[5.376, 4.271, 10.175], [2.27, 1.735, 8.393], [4.449, 5.534, 6.196], [8.019, 7.15, 5.203], [8.524, 3.012, 6.428], [8.901, 2.266, 10.778], [5.318, 6.712, 5.455], [0.569, 9.319, 8.643], [6.514, 10.289, 7.693], [3.11, 0.808, 9.516], [9.497, 10.081, 16.914], [5.934, 8.824, 9.848], [2.52, 0.907, 12.526], [1.183, 2.458, 14.58], [6.81, 8.898, 8.511], [8.415, 1.348, 13.177], [5.598, 1.404, 5.83], [8.334, 9.077, 9.167], [6.651, 0.181, 6.095], [6.735, 7.722, 7.401], [9.37, 0.597, 7.847], [3.992, 1.284, 13.098], [8.494, 4.187, 7.54], [1.124, 5.967, 8.319], [9.398, 8.479, 6.894], [2.342, 7.92, 7.172], [1.857, 1.486, 6.805], [9.348, 3.777, 10.204], [4.684, 0.785, 10.047], [7.139, 2.446, 16.281], [7.744, 1.624, 11.741], [7.057, 4.287, 8.24], [5.883, 5.251, 12.43], [2.818, 5.676, 6.102], [5.484, 4.293, 8.585], [4.842, 2.662, 18.318], [4.62, 2.615, 6.328], [8.17, 0.663, 5.658], [8.886, 5.684, 7.124], [8.272, 0.036, 14.161], [9.88, 7.06, 10.186], [7.998, 4.619, 10.783], [1.88, 10.378, 6.574], [1.981, 9.895, 12.954], [9.058, 9.307, 13.429], [0.67, 6.143, 9.939], [4.791, 5.529, 7.791], [4.934, 5.626, 13.713], [4.584, 9.212, 11.95], [1.972, 9.331, 7.807], [1.638, 6.504, 6.852], [6.591, 2.774, 12.055], [1.448, 2.046, 13.035], [6.502, 4.263, 11.343], [9.27, 1.555, 6.524], [6.573, 7.714, 5.781], [1.934, 6.759, 10.741], [0.367, 1.914, 6.246], [4.869, 4.063, 5.596], [6.688, 0.038, 14.537], [4.868, 2.918, 7.93], [9.285, 6.987, 6.242], [3.149, 9.836, 8.799], [6.919, 0.258, 11.3], [9.59, 3.572, 8.568], [6.321, 9.27, 5.308], [5.423, 10.057, 10.864], [9.541, 9.507, 8.15], [2.307, 0.966, 10.896], [3.066, 2.214, 6.008], [0.18, 4.622, 10.575], [0.346, 6.641, 5.85], [5.299, 4.143, 19.63], [8.943, 4.125, 19.721], [10.066, 0.3, 20.197], [3.12, 0.726, 22.26], [3.401, 6.035, 13.386], [8.37, 9.817, 21.781], [4.652, 9.886, 19.613], [6.619, 7.412, 23.794], [9.788, 6.735, 17.846], [6.539, 0.71, 20.038], [0.018, 3.016, 19.802], [6.476, 1.608, 18.031], [10.12, 5.973, 22.271], [3.116, 4.599, 23.745], [8.374, 3.309, 23.367], [2.128, 3.728, 15.062], [4.872, 8.56, 23.365], [6.529, 8.79, 19.827], [1.372, 7.089, 21.979], [4.869, 1.844, 21.974], [4.871, 7.092, 21.976], [3.118, 9.85, 23.728], [6.57, 5.659, 20.2], [8.204, 9.852, 19.753], [2.182, 2.382, 17.832], [5.66, 6.946, 14.317], [5.1, 7.75, 16.838], [9.526, 8.495, 19.132], [10.119, 7.412, 23.794], [3.12, 5.972, 22.271], [9.827, 5.903, 19.886], [1.976, 2.733, 19.794], [4.119, 1.772, 15.914], [7.147, 3.144, 19.307], [6.619, 5.976, 22.268], [2.737, 0.644, 16.883], [10.124, 2.159, 23.788], [1.452, 1.033, 15.357], [8.37, 8.563, 23.366], [9.083, 4.528, 17.748], [8.375, 4.568, 21.788], [1.374, 1.843, 21.969], [1.366, 9.815, 21.781], [7.852, 4.962, 15.018], [6.622, 9.855, 23.737], [2.729, 9.786, 18.504], [4.876, 9.816, 21.782], [10.125, 4.601, 23.745], [0.858, 9.429, 19.37], [3.12, 2.156, 23.794], [5.263, 5.159, 17.858], [3.224, 4.253, 19.712], [4.866, 4.565, 21.788], [4.87, 3.308, 23.369], [1.257, 7.436, 13.878], [6.621, 4.602, 23.739], [8.761, 3.66, 15.986], [3.138, 7.841, 17.491], [1.65, 5.771, 14.979], [0.417, 0.002, 17.642], [8.369, 7.092, 21.977], [10.122, 0.724, 22.261], [6.62, 2.162, 23.79], [1.37, 8.559, 23.365], [6.62, 0.726, 22.262], [3.123, 7.409, 23.797], [10.12, 9.853, 23.736], [8.372, 1.843, 21.974], [4.105, 7.927, 19.308], [3.137, 0.995, 20.221], [1.373, 3.308, 23.367], [1.37, 4.564, 21.786], [5.033, 9.019, 14.953], [9.274, 0.344, 15.456], [5.114, 0.08, 17.801], [9.772, 8.563, 16.416], [6.41, 6.02, 16.092], [2.745, 7.84, 12.26], [0.121, 5.903, 16.15], [2.778, 9.209, 15.941], [3.692, 3.813, 16.809], [2.902, 6.03, 16.455], [0.646, 9.322, 14.595], [1.244, 7.624, 18.348], [5.481, 2.068, 14.371], [7.8, 6.895, 17.486], [5.017, 4.383, 14.829], [10.201, 3.02, 14.809], [6.095, 7.122, 18.757], [8.217, 0.118, 17.816], [8.606, 8.217, 11.381]]}, "structure_after_r2SCAN": {"cell_angstrom": [10.5, 10.5, 29.0], "elements": "O O Si O O O O O O Si Si O Si Si Si O O O Si O O O Si O O O Si Si O O Si O O O Si O Si O O Si O O O O O Si O Si O Si Si O O Si Si Si O O O O O Si O O O O Si Si O O O O Hf Hf O Hf O O Hf O Hf O O Hf Hf O Hf O Hf O O O O O O Hf O O O O O Hf O Hf O O Hf Hf O O Hf O O O O O O O O O Hf O O O O Hf O O Hf Hf Hf O O Hf O Hf Hf O O O O O Hf O Ca O O O Lu Lu O O Lu O Lu O Lu O O O Lu O Ca", "tags": "1000010001111101010001000001111010010001110111011001110010010001001010101112121211112221212222111111221111212121222121221211221211112222222211221111111111111111111", "positions_angstrom": [[5.403, 4.264, 10.171], [2.27, 1.735, 8.393], [4.449, 5.534, 6.196], [8.019, 7.15, 5.203], [8.524, 3.012, 6.428], [8.972, 2.314, 10.714], [5.318, 6.712, 5.455], [0.569, 9.319, 8.643], [6.514, 10.289, 7.693], [3.181, 0.832, 9.471], [9.703, 10.323, 16.778], [5.938, 8.846, 9.846], [2.732, 1.077, 12.474], [1.391, 2.689, 14.457], [6.81, 8.898, 8.511], [8.546, 1.47, 13.093], [5.598, 1.404, 5.83], [8.336, 9.065, 9.159], [6.651, 0.181, 6.095], [6.735, 7.722, 7.401], [9.37, 0.597, 7.847], [4.226, 1.4, 13.013], [8.494, 4.187, 7.54], [1.124, 5.967, 8.319], [9.398, 8.479, 6.894], [2.342, 7.92, 7.172], [1.857, 1.486, 6.805], [9.415, 3.823, 10.185], [4.77, 0.797, 9.947], [7.37, 2.724, 16.097], [7.827, 1.695, 11.682], [7.057, 4.287, 8.24], [6.022, 5.407, 12.298], [2.818, 5.676, 6.102], [5.484, 4.293, 8.585], [5.069, 2.948, 18.133], [4.62, 2.615, 6.328], [8.17, 0.663, 5.658], [8.886, 5.684, 7.124], [8.432, 0.166, 14.083], [9.919, 7.076, 10.193], [8.071, 4.683, 10.709], [1.88, 10.378, 6.574], [2.172, 10.084, 12.903], [9.155, 9.412, 13.357], [0.712, 6.173, 9.937], [4.791, 5.529, 7.791], [5.077, 5.824, 13.563], [4.705, 9.321, 11.974], [1.972, 9.331, 7.807], [1.638, 6.504, 6.852], [6.695, 2.867, 12.024], [1.707, 2.276, 12.927], [6.588, 4.336, 11.279], [9.27, 1.555, 6.524], [6.573, 7.714, 5.781], [1.99, 6.81, 10.687], [0.367, 1.914, 6.246], [4.869, 4.063, 5.596], [6.858, 0.198, 14.491], [4.868, 2.918, 7.93], [9.285, 6.987, 6.242], [3.149, 9.836, 8.799], [6.992, 0.343, 11.243], [9.59, 3.572, 8.568], [6.321, 9.27, 5.308], [5.507, 10.129, 10.839], [9.541, 9.507, 8.15], [2.447, 1.079, 10.859], [3.066, 2.214, 6.008], [0.252, 4.647, 10.56], [0.346, 6.641, 5.85], [5.521, 4.433, 19.429], [9.13, 4.406, 19.542], [10.278, 0.576, 20.013], [3.339, 1.016, 22.066], [3.539, 6.187, 13.23], [8.589, 10.108, 21.587], [4.865, 10.157, 19.439], [6.838, 7.703, 23.6], [9.983, 6.996, 17.691], [6.747, 0.984, 19.846], [0.211, 3.302, 19.618], [6.69, 1.886, 17.859], [10.338, 6.264, 22.077], [3.335, 4.89, 23.55], [8.592, 3.599, 23.173], [2.329, 3.954, 14.947], [5.09, 8.851, 23.171], [6.744, 9.058, 19.66], [1.59, 7.38, 21.784], [5.087, 2.134, 21.78], [5.089, 7.382, 21.782], [3.337, 10.14, 23.534], [6.812, 5.935, 19.998], [8.416, 10.122, 19.573], [2.393, 2.646, 17.676], [5.804, 7.17, 14.092], [5.282, 8.025, 16.616], [9.726, 8.76, 18.972], [10.337, 7.702, 23.6], [3.339, 6.263, 22.077], [10.042, 6.177, 19.71], [2.172, 3.02, 19.62], [4.33, 2.052, 15.773], [7.35, 3.403, 19.142], [6.838, 6.266, 22.074], [2.989, 0.918, 16.762], [10.343, 2.449, 23.593], [1.67, 1.286, 15.249], [8.589, 8.854, 23.172], [9.213, 4.811, 17.587], [8.594, 4.858, 21.594], [1.593, 2.134, 21.775], [1.584, 10.106, 21.586], [8.057, 5.237, 14.793], [6.841, 10.146, 23.543], [2.937, 10.039, 18.365], [5.094, 10.107, 21.588], [10.344, 4.892, 23.551], [1.066, 9.683, 19.206], [3.339, 2.446, 23.6], [5.48, 5.453, 17.665], [3.436, 4.525, 19.497], [5.084, 4.856, 21.594], [5.088, 3.599, 23.175], [1.426, 7.652, 13.793], [6.839, 4.893, 23.545], [8.979, 3.975, 15.798], [3.341, 8.095, 17.315], [1.812, 5.966, 14.847], [0.617, 0.254, 17.492], [8.587, 7.383, 21.783], [10.341, 1.015, 22.067], [6.839, 2.452, 23.596], [1.589, 8.85, 23.171], [6.839, 1.017, 22.068], [3.341, 7.7, 23.603], [10.338, 10.144, 23.542], [8.59, 2.134, 21.78], [4.321, 8.185, 19.12], [3.355, 1.3, 20.033], [1.592, 3.598, 23.173], [1.589, 4.854, 21.592], [5.11, 9.254, 14.629], [9.498, 0.543, 15.303], [5.282, 0.379, 17.636], [9.988, 8.795, 16.306], [6.61, 6.308, 15.886], [2.824, 7.976, 12.15], [0.277, 6.075, 16.003], [2.927, 9.465, 15.801], [3.89, 4.096, 16.666], [3.065, 6.282, 16.299], [0.896, 9.558, 14.566], [1.448, 7.881, 18.189], [5.727, 2.281, 14.28], [7.999, 7.189, 17.291], [5.204, 4.619, 14.702], [10.402, 3.256, 14.637], [6.308, 7.408, 18.561], [8.414, 0.379, 17.64], [8.683, 8.195, 11.462]]}, "run_times": ["melt and quench of 2 cells with the learned potential PET-MAD, 64 runs (163 atoms): 2,431 to 6,362 s each on 4 vCPUs (AMD EPYC, Intel Xeon).", "r²SCAN relaxation, 128 runs (163 atoms): 152 to 1,458 s each on 16 vCPUs (AMD EPYC, Intel Xeon).", "HSE06 single point, 4 runs (163 atoms): 861 to 1,273 s each on 16 vCPUs (AMD EPYC, Intel Xeon)."]}